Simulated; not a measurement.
{"material": "amorphous Sr₀.₇Ta₀.₃O₁.₄₅ on 4H-SiC", "family": "amorphous insulators on GaN and silicon carbide", "design": {"channel": "4H-SiC", "host": "Sr", "guest": "Ta", "share": 0.3, "nitrogen": 0}, "what": "one periodic stack of amorphous Sr₀.₇Ta₀.₃O₁.₄₅ and 4H-SiC(0001), with two interfaces", "formula": "Sr28Ta12C120H24O70Si120", "method": "Quenched from the melt with the learned potential PET-MAD, and partly relaxed in r²SCAN with the channel's inner planes held. The barriers use this stack's line-up, HSE06 edges for the channel, and dielectric-dependent PBE0 edges for the vibrating glass. The channel is two mirrored halves, whose backs are capped with hydrogen and face each other across a gap.", "check_against_measurements": {"summary": "Barriers for holes were compared with 18 photoemission values from three groups, mostly of simple oxides on GaN. A change of insulator within one group's values was 0.63 eV off, against 1.03 eV for predicting no change, but among the metal oxides alone it was hardly better than predicting no change. Barriers for electrons failed the same check (1.6 eV off, no better than no change), and oxynitrides, the interface's own dipole and the other properties are unchecked.", "properties": {"barrier for holes": {"bar": "missed, with an error in a change of 0.63 eV, where 0.5 was allowed and predicting no change gives 1.03", "least_change_taken_as_resolved": "0.65 eV"}}, "failed": {"barrier for electrons": "an error in a change of 1.63 eV, against a bar of 0.50 and 1.60 for predicting no change"}}, "known_limit": "Against 12 measured cases on GaN and SiC, ten of this method's conduction edges were within about 0.8 eV, as often high as low. MgO's was about 3 eV too low, and that of an oxide of Al and Ti 1.5 eV too high. So a change in the barrier for electrons between insulators was no better than predicting none.", "caveats": ["By our own rule, a cell is partly crystallised if its cations' strongest Bragg peak is over half a perfect crystal's. Glassy ones have 0.15 to 0.4 of it, and some lie between.", "The hybrid's gaps of these glasses can miss those of real films by about 2 eV either way. Silica's is 9.9 eV against a measured 8.9 (Afanas'ev and Stesmans, 2000), and MgO's barriers on GaN are 2.3 eV for holes and 0.1 for electrons, against a measured 1.2 and 2.8 (Supardan and colleagues, 2019)."], "quench_ps": 13.8, "partly_crystallised": false, "strongest_bragg_peak_of_the_cations": 0.298, "barriers_ev": {"electrons": -0.632, "holes": 2.989}, "r2scan_gap_at_one_k_point_ev": 0.426, "largest_force_left_ev_angstrom": 0.072, "structure_from_learned_potential": {"lattice_angstrom": [[9.228, 5.328, 0.0], [-9.228, 5.328, 0.0], [0.0, 0.0, 49.913]], "sites_fractional": [["Si", 0.0052, 0.5063, 0.5504], ["Si", 0.1698, 0.8333, 0.5485], ["Si", 0.9988, 0.9991, 0.5496], ["Si", 0.1705, 0.3365, 0.5493], ["Si", 0.3342, 0.6669, 0.5499], ["Si", 0.3258, 0.1617, 0.5499], ["Si", 0.5011, 0.5003, 0.5511], ["Si", 0.6656, 0.8399, 0.5499], ["Si", 0.5025, 0.0015, 0.5505], ["Si", 0.6661, 0.3346, 0.5491], ["Si", 0.8357, 0.6673, 0.5426], ["Si", 0.83, 0.1679, 0.5507], ["C", 0.1692, 0.6683, 0.536], ["C", 0.3355, 0.0009, 0.5368], ["C", 0.1636, 0.1649, 0.5363], ["C", 0.3375, 0.5023, 0.5364], ["C", 0.5003, 0.8352, 0.5366], ["C", 0.4961, 0.3316, 0.5375], ["C", 0.6677, 0.6703, 0.5374], ["C", 0.8336, 0.0019, 0.5371], ["C", 0.666, 0.1677, 0.5365], ["C", 0.8346, 0.5001, 0.5358], ["C", 0.0026, 0.8352, 0.5358], ["C", 0.9997, 0.335, 0.5376], ["Si", 0.1675, 0.6667, 0.4987], ["Si", 0.3346, 0.0004, 0.499], ["Si", 0.1661, 0.1666, 0.4988], ["Si", 0.334, 0.5002, 0.4991], ["Si", 0.4999, 0.834, 0.499], ["Si", 0.4981, 0.3324, 0.4993], ["Si", 0.6658, 0.6672, 0.4985], ["Si", 0.8334, 0.001, 0.4991], ["Si", 0.6662, 0.1663, 0.499], ["Si", 0.8338, 0.4992, 0.498], ["Si", 0.001, 0.8342, 0.4978], ["Si", 0.9998, 0.3336, 0.4995], ["C", 0.1667, 0.5, 0.4861], ["C", 0.3333, 0.8333, 0.4861], ["C", 0.1667, 1.0, 0.4861], ["C", 0.3333, 0.3333, 0.4861], ["C", 0.5, 0.6667, 0.4861], ["C", 0.5, 0.1667, 0.4861], ["C", 0.6667, 0.5, 0.4861], ["C", 0.8333, 0.8333, 0.4861], ["C", 0.6667, 1.0, 0.4861], ["C", 0.8333, 0.3333, 0.4861], ["C", 0.0, 0.6667, 0.4861], ["C", 0.0, 0.1667, 0.4861], ["Si", 0.1667, 0.5, 0.4482], ["Si", 0.3333, 0.8333, 0.4482], ["Si", 0.1667, 1.0, 0.4482], ["Si", 0.3333, 0.3333, 0.4482], ["Si", 0.5, 0.6667, 0.4482], ["Si", 0.5, 0.1667, 0.4482], ["Si", 0.6667, 0.5, 0.4482], ["Si", 0.8333, 0.8333, 0.4482], ["Si", 0.6667, 1.0, 0.4482], ["Si", 0.8333, 0.3333, 0.4482], ["Si", 0.0, 0.6667, 0.4482], ["Si", 0.0, 0.1667, 0.4482], ["C", 0.1667, 0.6667, 0.4355], ["C", 0.3333, 0.0, 0.4355], ["C", 0.1667, 0.1667, 0.4355], ["C", 0.3333, 0.5, 0.4355], ["C", 0.5, 0.8333, 0.4355], ["C", 0.5, 0.3333, 0.4355], ["C", 0.6667, 0.6667, 0.4355], ["C", 0.8333, 0.0, 0.4355], ["C", 0.6667, 0.1667, 0.4355], ["C", 0.8333, 0.5, 0.4355], ["C", 0.0, 0.8333, 0.4355], ["C", 0.0, 0.3333, 0.4355], ["Si", 0.1667, 0.6667, 0.3977], ["Si", 0.3333, 0.0, 0.3977], ["Si", 0.1667, 0.1667, 0.3977], ["Si", 0.3333, 0.5, 0.3977], ["Si", 0.5, 0.8333, 0.3977], ["Si", 0.5, 0.3333, 0.3977], ["Si", 0.6667, 0.6667, 0.3977], ["Si", 0.8333, 0.0, 0.3977], ["Si", 0.6667, 0.1667, 0.3977], ["Si", 0.8333, 0.5, 0.3977], ["Si", 0.0, 0.8333, 0.3977], ["Si", 0.0, 0.3333, 0.3977], ["C", 1.0, 0.5, 0.3852], ["C", 0.1667, 0.8333, 0.3852], ["C", 0.0, 0.0, 0.3852], ["C", 0.1667, 0.3333, 0.3852], ["C", 0.3333, 0.6667, 0.3852], ["C", 0.3333, 0.1667, 0.3852], ["C", 0.5, 0.5, 0.3852], ["C", 0.6667, 0.8333, 0.3852], ["C", 0.5, 1.0, 0.3852], ["C", 0.6667, 0.3333, 0.3852], ["C", 0.8333, 0.6667, 0.3852], ["C", 0.8333, 0.1667, 0.3852], ["Si", 1.0, 0.5, 0.3473], ["Si", 0.1667, 0.8333, 0.3473], ["Si", 0.0, 0.0, 0.3473], ["Si", 0.1667, 0.3333, 0.3473], ["Si", 0.3333, 0.6667, 0.3473], ["Si", 0.3333, 0.1667, 0.3473], ["Si", 0.5, 0.5, 0.3473], ["Si", 0.6667, 0.8333, 0.3473], ["Si", 0.5, 1.0, 0.3473], ["Si", 0.6667, 0.3333, 0.3473], ["Si", 0.8333, 0.6667, 0.3473], ["Si", 0.8333, 0.1667, 0.3473], ["C", 0.1667, 0.6667, 0.3346], ["C", 0.3333, 0.0, 0.3346], ["C", 0.1667, 0.1667, 0.3346], ["C", 0.3333, 0.5, 0.3346], ["C", 0.5, 0.8333, 0.3346], ["C", 0.5, 0.3333, 0.3346], ["C", 0.6667, 0.6667, 0.3346], ["C", 0.8333, 0.0, 0.3346], ["C", 0.6667, 0.1667, 0.3346], ["C", 0.8333, 0.5, 0.3346], ["C", 0.0, 0.8333, 0.3346], ["C", 0.0, 0.3333, 0.3346], ["H", 0.1667, 0.6667, 0.3132], ["H", 0.3333, 0.0, 0.3132], ["H", 0.1667, 0.1667, 0.3132], ["H", 0.3333, 0.5, 0.3132], ["H", 0.5, 0.8333, 0.3132], ["H", 0.5, 0.3333, 0.3132], ["H", 0.6667, 0.6667, 0.3132], ["H", 0.8333, 0.0, 0.3132], ["H", 0.6667, 0.1667, 0.3132], ["H", 0.8333, 0.5, 0.3132], ["H", 0.0, 0.8333, 0.3132], ["H", 0.0, 0.3333, 0.3132], ["Si", 0.9927, 0.4962, 0.9984], ["Si", 0.1629, 0.8305, 0.9973], ["Si", 0.004, 0.0077, 0.9982], ["Si", 0.1696, 0.3336, 1.0], ["Si", 0.3276, 0.6636, 0.9987], ["Si", 0.3344, 0.1696, 0.9979], ["Si", 0.4986, 0.5024, 0.9991], ["Si", 0.6682, 0.8312, 0.9982], ["Si", 0.5057, 0.9953, 0.9979], ["Si", 0.6658, 0.3282, 0.9985], ["Si", 0.824, 0.6564, 0.9981], ["Si", 0.8343, 0.1681, 0.01], ["C", 0.1614, 0.6644, 0.0117], ["C", 0.3357, 0.9998, 0.0101], ["C", 0.1687, 0.1673, 0.0126], ["C", 0.3314, 0.4998, 0.0128], ["C", 0.4999, 0.8293, 0.0118], ["C", 0.5003, 0.3335, 0.0116], ["C", 0.6659, 0.667, 0.0125], ["C", 0.834, 0.9996, 0.0125], ["C", 0.6652, 0.1638, 0.0135], ["C", 0.8295, 0.4954, 0.0125], ["C", 0.9958, 0.8332, 0.0103], ["C", 0.0027, 0.3347, 0.0132], ["Si", 0.1655, 0.6668, 0.0495], ["Si", 0.3335, 0.9996, 0.049], ["Si", 0.1679, 0.1666, 0.0501], ["Si", 0.3335, 0.5002, 0.0501], ["Si", 0.4993, 0.8318, 0.0496], ["Si", 0.5, 0.3337, 0.0495], ["Si", 0.6661, 0.6664, 0.0499], ["Si", 0.8333, 0.9982, 0.0511], ["Si", 0.6649, 0.1662, 0.0514], ["Si", 0.8326, 0.5, 0.0499], ["Si", 0.9995, 0.8331, 0.049], ["Si", 0.0019, 0.3353, 0.0513], ["C", 0.1667, 0.5, 0.0629], ["C", 0.3333, 0.8333, 0.0629], ["C", 0.1667, 1.0, 0.0629], ["C", 0.3333, 0.3333, 0.0629], ["C", 0.5, 0.6667, 0.0629], ["C", 0.5, 0.1667, 0.0629], ["C", 0.6667, 0.5, 0.0629], ["C", 0.8333, 0.8333, 0.0629], ["C", 0.6667, 1.0, 0.0629], ["C", 0.8333, 0.3333, 0.0629], ["C", 0.0, 0.6667, 0.0629], ["C", 0.0, 0.1667, 0.0629], ["Si", 0.1667, 0.5, 0.1009], ["Si", 0.3333, 0.8333, 0.1009], ["Si", 0.1667, 1.0, 0.1009], ["Si", 0.3333, 0.3333, 0.1009], ["Si", 0.5, 0.6667, 0.1009], ["Si", 0.5, 0.1667, 0.1009], ["Si", 0.6667, 0.5, 0.1009], ["Si", 0.8333, 0.8333, 0.1009], ["Si", 0.6667, 1.0, 0.1009], ["Si", 0.8333, 0.3333, 0.1009], ["Si", 0.0, 0.6667, 0.1009], ["Si", 0.0, 0.1667, 0.1009], ["C", 0.1667, 0.6667, 0.1135], ["C", 0.3333, 0.0, 0.1135], ["C", 0.1667, 0.1667, 0.1135], ["C", 0.3333, 0.5, 0.1135], ["C", 0.5, 0.8333, 0.1135], ["C", 0.5, 0.3333, 0.1135], ["C", 0.6667, 0.6667, 0.1135], ["C", 0.8333, 0.0, 0.1135], ["C", 0.6667, 0.1667, 0.1135], ["C", 0.8333, 0.5, 0.1135], ["C", 0.0, 0.8333, 0.1135], ["C", 0.0, 0.3333, 0.1135], ["Si", 0.1667, 0.6667, 0.1513], ["Si", 0.3333, 0.0, 0.1513], ["Si", 0.1667, 0.1667, 0.1513], ["Si", 0.3333, 0.5, 0.1513], ["Si", 0.5, 0.8333, 0.1513], ["Si", 0.5, 0.3333, 0.1513], ["Si", 0.6667, 0.6667, 0.1513], ["Si", 0.8333, 0.0, 0.1513], ["Si", 0.6667, 0.1667, 0.1513], ["Si", 0.8333, 0.5, 0.1513], ["Si", 0.0, 0.8333, 0.1513], ["Si", 0.0, 0.3333, 0.1513], ["C", 1.0, 0.5, 0.1638], ["C", 0.1667, 0.8333, 0.1638], ["C", 0.0, 0.0, 0.1638], ["C", 0.1667, 0.3333, 0.1638], ["C", 0.3333, 0.6667, 0.1638], ["C", 0.3333, 0.1667, 0.1638], ["C", 0.5, 0.5, 0.1638], ["C", 0.6667, 0.8333, 0.1638], ["C", 0.5, 1.0, 0.1638], ["C", 0.6667, 0.3333, 0.1638], ["C", 0.8333, 0.6667, 0.1638], ["C", 0.8333, 0.1667, 0.1638], ["Si", 1.0, 0.5, 0.2018], ["Si", 0.1667, 0.8333, 0.2018], ["Si", 0.0, 0.0, 0.2018], ["Si", 0.1667, 0.3333, 0.2018], ["Si", 0.3333, 0.6667, 0.2018], ["Si", 0.3333, 0.1667, 0.2018], ["Si", 0.5, 0.5, 0.2018], ["Si", 0.6667, 0.8333, 0.2018], ["Si", 0.5, 1.0, 0.2018], ["Si", 0.6667, 0.3333, 0.2018], ["Si", 0.8333, 0.6667, 0.2018], ["Si", 0.8333, 0.1667, 0.2018], ["C", 0.1667, 0.6667, 0.2144], ["C", 0.3333, 0.0, 0.2144], ["C", 0.1667, 0.1667, 0.2144], ["C", 0.3333, 0.5, 0.2144], ["C", 0.5, 0.8333, 0.2144], ["C", 0.5, 0.3333, 0.2144], ["C", 0.6667, 0.6667, 0.2144], ["C", 0.8333, 0.0, 0.2144], ["C", 0.6667, 0.1667, 0.2144], ["C", 0.8333, 0.5, 0.2144], ["C", 0.0, 0.8333, 0.2144], ["C", 0.0, 0.3333, 0.2144], ["H", 0.1667, 0.6667, 0.2359], ["H", 0.3333, 0.0, 0.2359], ["H", 0.1667, 0.1667, 0.2359], ["H", 0.3333, 0.5, 0.2359], ["H", 0.5, 0.8333, 0.2359], ["H", 0.5, 0.3333, 0.2359], ["H", 0.6667, 0.6667, 0.2359], ["H", 0.8333, 0.0, 0.2359], ["H", 0.6667, 0.1667, 0.2359], ["H", 0.8333, 0.5, 0.2359], ["H", 0.0, 0.8333, 0.2359], ["H", 0.0, 0.3333, 0.2359], ["O", 0.332, 0.6665, 0.5818], ["Ta", 0.7969, 0.7542, 0.8115], ["O", 0.664, 0.8479, 0.5828], ["Sr", 0.3448, 0.506, 0.6134], ["O", 0.5976, 0.1311, 0.7608], ["Sr", 0.314, 0.3964, 0.7284], ["O", 0.4997, 0.6385, 0.7232], ["O", 0.3122, 0.0352, 0.785], ["O", 0.1794, 0.8524, 0.862], ["O", 0.54, 0.0579, 0.8537], ["O", 0.7854, 0.9604, 0.6338], ["O", 0.1296, 0.0925, 0.6346], ["Ta", 0.434, 0.1476, 0.7577], ["O", 0.7006, 0.0492, 0.8993], ["O", 0.3003, 0.1368, 0.5825], ["O", 0.3297, 0.7716, 0.9098], ["Sr", 0.6777, 0.1371, 0.8092], ["Sr", 0.0073, 0.1899, 0.6105], ["O", 0.6698, 0.6765, 0.7822], ["O", 0.034, 0.3904, 0.6385], ["O", 0.3182, 0.6585, 0.9665], ["Ta", 0.1502, 0.5133, 0.7712], ["O", 0.8453, 0.0906, 0.7835], ["O", 0.314, 0.6728, 0.853], ["O", 0.6894, 0.3845, 0.805], ["Ta", 0.5932, 0.5087, 0.6685], ["O", 0.8764, 0.9458, 0.827], ["O", 0.1297, 0.227, 0.8167], ["Sr", 0.4982, 0.6896, 0.9386], ["O", 0.9261, 0.3664, 0.7805], ["O", 0.0899, 0.5734, 0.8074], ["O", 0.3029, 0.9754, 0.629], ["O", 0.6767, 0.3485, 0.5808], ["Ta", 0.8812, 0.5062, 0.7949], ["Sr", 0.4763, 0.1117, 0.6841], ["Ta", 0.9627, 0.0055, 0.7293], ["O", 0.3242, 0.1777, 0.9648], ["O", 0.165, 0.3308, 0.9675], ["Ta", 0.151, 0.9722, 0.6095], ["O", 0.0896, 0.1311, 0.7569], ["Sr", 0.204, 0.7077, 0.6158], ["Ta", 0.1894, 0.2147, 0.9373], ["O", 0.8664, 0.7636, 0.8939], ["O", 0.6926, 0.8487, 0.9659], ["O", 0.6567, 0.4628, 0.6371], ["O", 0.009, 0.5273, 0.582], ["Ta", 0.2191, 0.7205, 0.8789], ["O", 0.6642, 0.0816, 0.6967], ["Sr", 0.6067, 0.4238, 0.9381], ["Ta", 0.6879, 0.1798, 0.8766], ["Sr", 0.0428, 0.9809, 0.8768], ["O", 0.7357, 0.6904, 0.6812], ["O", 0.7685, 0.927, 0.7346], ["Ta", 0.9979, 0.076, 0.7949], ["O", 0.9986, 0.9805, 0.5823], ["O", 0.3025, 0.4856, 0.7793], ["O", 0.1566, 0.8301, 0.965], ["Sr", 0.0943, 0.4071, 0.8438], ["O", 0.0963, 0.4218, 0.738], ["O", 0.8941, 0.5952, 0.7628], ["O", 0.802, 0.6301, 0.9662], ["O", 0.185, 0.3396, 0.5811], ["Sr", 0.5751, 0.807, 0.687], ["O", 0.005, 0.0369, 0.9659], ["O", 0.9996, 0.7944, 0.6253], ["O", 0.447, 0.542, 0.6592], ["O", 0.3339, 0.3778, 0.9205], ["Sr", 0.7575, 0.7107, 0.6051], ["O", 0.5225, 0.5158, 0.5832], ["Sr", 0.4773, 0.4392, 0.8027], ["O", 0.6583, 0.2962, 0.9671], ["O", 0.4805, 0.8168, 0.6312], ["Sr", 0.5284, 0.796, 0.7645], ["Sr", 0.2945, 0.8398, 0.8165], ["O", 0.9751, 0.466, 0.9669], ["Sr", 0.8633, 0.187, 0.6666], ["O", 0.8133, 0.1555, 0.5831], ["Sr", 0.8247, 0.5661, 0.8695], ["Sr", 0.353, 0.9879, 0.9387], ["Sr", 0.133, 0.4917, 0.9354], ["Sr", 0.9661, 0.9026, 0.6657], ["O", 0.9984, 0.1123, 0.6983], ["O", 0.4972, 0.5135, 0.9671], ["O", 0.2543, 0.7113, 0.7631], ["Sr", 0.583, 0.8324, 0.8531], ["O", 0.5292, 0.8741, 0.8092], ["O", 0.1769, 0.0522, 0.9173], ["O", 0.0495, 0.5451, 0.8833], ["O", 0.6619, 0.1363, 0.6325], ["O", 0.9829, 0.8517, 0.718], ["Ta", 0.6301, 0.9664, 0.613], ["Sr", 0.9556, 0.8255, 0.9406], ["Sr", 0.7123, 0.6281, 0.735], ["O", 0.3355, 0.0524, 0.7267], ["O", 0.514, 0.0026, 0.5834], ["Sr", 0.7964, 0.0987, 0.9465], ["O", 0.5351, 0.998, 0.9661], ["O", 0.0304, 0.2143, 0.9201], ["Sr", 0.8237, 0.2093, 0.7399], ["O", 0.6679, 0.3279, 0.8924], ["O", 0.4719, 0.3395, 0.7576], ["O", 0.6489, 0.6483, 0.8363], ["O", 0.8379, 0.2639, 0.8511], ["Sr", 0.499, 0.2122, 0.6118], ["O", 0.5309, 0.359, 0.6934], ["Sr", 0.8466, 0.4006, 0.6157], ["O", 0.9635, 0.8851, 0.7836], ["O", 0.9056, 0.6634, 0.8206], ["O", 0.1639, 0.8403, 0.5807], ["Sr", 0.1246, 0.8345, 0.7545]]}, "structure_after_r2scan": {"lattice_angstrom": [[9.228, 5.328, 0.0], [-9.228, 5.328, 0.0], [0.0, 0.0, 49.913]], "sites_fractional": [["Si", 0.0051, 0.5067, 0.55], ["Si", 0.1699, 0.8328, 0.5484], ["Si", 0.998, 0.9989, 0.5495], ["Si", 0.1695, 0.3357, 0.5495], ["Si", 0.3336, 0.6664, 0.55], ["Si", 0.3253, 0.1612, 0.5497], ["Si", 0.4993, 0.4981, 0.5511], ["Si", 0.6651, 0.8403, 0.5502], ["Si", 0.5016, 0.0009, 0.5504], ["Si", 0.6656, 0.3342, 0.5487], ["Si", 0.8353, 0.6662, 0.5401], ["Si", 0.8296, 0.1682, 0.5508], ["C", 0.1691, 0.6683, 0.536], ["C", 0.335, 0.0006, 0.5368], ["C", 0.1632, 0.1648, 0.5365], ["C", 0.3366, 0.5016, 0.5367], ["C", 0.4997, 0.8345, 0.5369], ["C", 0.4957, 0.331, 0.5375], ["C", 0.6674, 0.6698, 0.5381], ["C", 0.8331, 0.0019, 0.5374], ["C", 0.6656, 0.1674, 0.5367], ["C", 0.8342, 0.4992, 0.5355], ["C", 0.0022, 0.8347, 0.5359], ["C", 0.9993, 0.3351, 0.5379], ["Si", 0.1678, 0.6667, 0.4987], ["Si", 0.3348, 0.0002, 0.4989], ["Si", 0.1658, 0.1666, 0.4989], ["Si", 0.3337, 0.4998, 0.4991], ["Si", 0.4999, 0.8341, 0.4991], ["Si", 0.4976, 0.3318, 0.4993], ["Si", 0.6656, 0.6672, 0.4982], ["Si", 0.8333, 0.0013, 0.4992], ["Si", 0.666, 0.1661, 0.499], ["Si", 0.8339, 0.4988, 0.4976], ["Si", 0.0013, 0.8344, 0.4975], ["Si", 0.9999, 0.3336, 0.4995], ["C", 0.1667, 0.5, 0.4861], ["C", 0.3333, 0.8333, 0.4861], ["C", 0.1667, 1.0, 0.4861], ["C", 0.3333, 0.3333, 0.4861], ["C", 0.5, 0.6667, 0.4861], ["C", 0.5, 0.1667, 0.4861], ["C", 0.6667, 0.5, 0.4861], ["C", 0.8333, 0.8333, 0.4861], ["C", 0.6667, 1.0, 0.4861], ["C", 0.8333, 0.3333, 0.4861], ["C", 0.0, 0.6667, 0.4861], ["C", 0.0, 0.1667, 0.4861], ["Si", 0.1667, 0.5, 0.4482], ["Si", 0.3333, 0.8333, 0.4482], ["Si", 0.1667, 1.0, 0.4482], ["Si", 0.3333, 0.3333, 0.4482], ["Si", 0.5, 0.6667, 0.4482], ["Si", 0.5, 0.1667, 0.4482], ["Si", 0.6667, 0.5, 0.4482], ["Si", 0.8333, 0.8333, 0.4482], ["Si", 0.6667, 1.0, 0.4482], ["Si", 0.8333, 0.3333, 0.4482], ["Si", 0.0, 0.6667, 0.4482], ["Si", 0.0, 0.1667, 0.4482], ["C", 0.1667, 0.6667, 0.4355], ["C", 0.3333, 0.0, 0.4355], ["C", 0.1667, 0.1667, 0.4355], ["C", 0.3333, 0.5, 0.4355], ["C", 0.5, 0.8333, 0.4355], ["C", 0.5, 0.3333, 0.4355], ["C", 0.6667, 0.6667, 0.4355], ["C", 0.8333, 0.0, 0.4355], ["C", 0.6667, 0.1667, 0.4355], ["C", 0.8333, 0.5, 0.4355], ["C", 0.0, 0.8333, 0.4355], ["C", 0.0, 0.3333, 0.4355], ["Si", 0.1667, 0.6667, 0.3977], ["Si", 0.3333, 0.0, 0.3977], ["Si", 0.1667, 0.1667, 0.3977], ["Si", 0.3333, 0.5, 0.3977], ["Si", 0.5, 0.8333, 0.3977], ["Si", 0.5, 0.3333, 0.3977], ["Si", 0.6667, 0.6667, 0.3977], ["Si", 0.8333, 0.0, 0.3977], ["Si", 0.6667, 0.1667, 0.3977], ["Si", 0.8333, 0.5, 0.3977], ["Si", 0.0, 0.8333, 0.3977], ["Si", 0.0, 0.3333, 0.3977], ["C", 1.0, 0.5, 0.3852], ["C", 0.1667, 0.8333, 0.3852], ["C", 0.0, 0.0, 0.3852], ["C", 0.1667, 0.3333, 0.3852], ["C", 0.3333, 0.6667, 0.3852], ["C", 0.3333, 0.1667, 0.3852], ["C", 0.5, 0.5, 0.3852], ["C", 0.6667, 0.8333, 0.3852], ["C", 0.5, 1.0, 0.3852], ["C", 0.6667, 0.3333, 0.3852], ["C", 0.8333, 0.6667, 0.3852], ["C", 0.8333, 0.1667, 0.3852], ["Si", 1.0, 0.5, 0.3473], ["Si", 0.1667, 0.8333, 0.3473], ["Si", 0.0, 0.0, 0.3473], ["Si", 0.1667, 0.3333, 0.3473], ["Si", 0.3333, 0.6667, 0.3473], ["Si", 0.3333, 0.1667, 0.3473], ["Si", 0.5, 0.5, 0.3473], ["Si", 0.6667, 0.8333, 0.3473], ["Si", 0.5, 1.0, 0.3473], ["Si", 0.6667, 0.3333, 0.3473], ["Si", 0.8333, 0.6667, 0.3473], ["Si", 0.8333, 0.1667, 0.3473], ["C", 0.1667, 0.6667, 0.3346], ["C", 0.3333, 0.0, 0.3346], ["C", 0.1667, 0.1667, 0.3346], ["C", 0.3333, 0.5, 0.3346], ["C", 0.5, 0.8333, 0.3346], ["C", 0.5, 0.3333, 0.3346], ["C", 0.6667, 0.6667, 0.3346], ["C", 0.8333, 0.0, 0.3346], ["C", 0.6667, 0.1667, 0.3346], ["C", 0.8333, 0.5, 0.3346], ["C", 0.0, 0.8333, 0.3346], ["C", 0.0, 0.3333, 0.3346], ["H", 0.1667, 0.6667, 0.3132], ["H", 0.3333, 0.0, 0.3132], ["H", 0.1667, 0.1667, 0.3132], ["H", 0.3333, 0.5, 0.3132], ["H", 0.5, 0.8333, 0.3132], ["H", 0.5, 0.3333, 0.3132], ["H", 0.6667, 0.6667, 0.3132], ["H", 0.8333, 0.0, 0.3132], ["H", 0.6667, 0.1667, 0.3132], ["H", 0.8333, 0.5, 0.3132], ["H", 0.0, 0.8333, 0.3132], ["H", 0.0, 0.3333, 0.3132], ["Si", 0.9926, 0.4928, 0.9986], ["Si", 0.1583, 0.8274, 0.9977], ["Si", 0.0057, 0.0071, 0.9998], ["Si", 0.1686, 0.3325, 0.0008], ["Si", 0.3276, 0.6645, 0.9993], ["Si", 0.3345, 0.1699, 0.9981], ["Si", 0.4986, 0.5081, 0.999], ["Si", 0.6732, 0.8353, 0.9994], ["Si", 0.5031, 0.9934, 0.9981], ["Si", 0.6672, 0.3289, 0.9984], ["Si", 0.8221, 0.6534, 0.9988], ["Si", 0.8352, 0.1668, 0.0102], ["C", 0.1606, 0.6633, 0.0117], ["C", 0.334, 0.9987, 0.0097], ["C", 0.1707, 0.168, 0.0131], ["C", 0.3305, 0.5003, 0.0129], ["C", 0.5009, 0.8298, 0.0118], ["C", 0.5015, 0.3362, 0.0107], ["C", 0.6663, 0.6677, 0.0129], ["C", 0.8367, 0.0006, 0.0136], ["C", 0.6648, 0.1626, 0.0129], ["C", 0.8305, 0.494, 0.0126], ["C", 0.9939, 0.831, 0.0109], ["C", 0.0024, 0.3335, 0.0136], ["Si", 0.1649, 0.6663, 0.0496], ["Si", 0.3331, 0.9992, 0.0489], ["Si", 0.1684, 0.1668, 0.0504], ["Si", 0.3334, 0.5002, 0.0502], ["Si", 0.4994, 0.8317, 0.0497], ["Si", 0.5005, 0.3346, 0.0493], ["Si", 0.666, 0.6665, 0.0501], ["Si", 0.8338, 0.9986, 0.0516], ["Si", 0.665, 0.1659, 0.0512], ["Si", 0.8328, 0.4996, 0.05], ["Si", 0.9988, 0.8326, 0.0493], ["Si", 0.0017, 0.3348, 0.0516], ["C", 0.1667, 0.5, 0.0629], ["C", 0.3333, 0.8333, 0.0629], ["C", 0.1667, 1.0, 0.0629], ["C", 0.3333, 0.3333, 0.0629], ["C", 0.5, 0.6667, 0.0629], ["C", 0.5, 0.1667, 0.0629], ["C", 0.6667, 0.5, 0.0629], ["C", 0.8333, 0.8333, 0.0629], ["C", 0.6667, 1.0, 0.0629], ["C", 0.8333, 0.3333, 0.0629], ["C", 0.0, 0.6667, 0.0629], ["C", 0.0, 0.1667, 0.0629], ["Si", 0.1667, 0.5, 0.1009], ["Si", 0.3333, 0.8333, 0.1009], ["Si", 0.1667, 1.0, 0.1009], ["Si", 0.3333, 0.3333, 0.1009], ["Si", 0.5, 0.6667, 0.1009], ["Si", 0.5, 0.1667, 0.1009], ["Si", 0.6667, 0.5, 0.1009], ["Si", 0.8333, 0.8333, 0.1009], ["Si", 0.6667, 1.0, 0.1009], ["Si", 0.8333, 0.3333, 0.1009], ["Si", 0.0, 0.6667, 0.1009], ["Si", 0.0, 0.1667, 0.1009], ["C", 0.1667, 0.6667, 0.1135], ["C", 0.3333, 0.0, 0.1135], ["C", 0.1667, 0.1667, 0.1135], ["C", 0.3333, 0.5, 0.1135], ["C", 0.5, 0.8333, 0.1135], ["C", 0.5, 0.3333, 0.1135], ["C", 0.6667, 0.6667, 0.1135], ["C", 0.8333, 0.0, 0.1135], ["C", 0.6667, 0.1667, 0.1135], ["C", 0.8333, 0.5, 0.1135], ["C", 0.0, 0.8333, 0.1135], ["C", 0.0, 0.3333, 0.1135], ["Si", 0.1667, 0.6667, 0.1513], ["Si", 0.3333, 0.0, 0.1513], ["Si", 0.1667, 0.1667, 0.1513], ["Si", 0.3333, 0.5, 0.1513], ["Si", 0.5, 0.8333, 0.1513], ["Si", 0.5, 0.3333, 0.1513], ["Si", 0.6667, 0.6667, 0.1513], ["Si", 0.8333, 0.0, 0.1513], ["Si", 0.6667, 0.1667, 0.1513], ["Si", 0.8333, 0.5, 0.1513], ["Si", 0.0, 0.8333, 0.1513], ["Si", 0.0, 0.3333, 0.1513], ["C", 1.0, 0.5, 0.1638], ["C", 0.1667, 0.8333, 0.1638], ["C", 0.0, 0.0, 0.1638], ["C", 0.1667, 0.3333, 0.1638], ["C", 0.3333, 0.6667, 0.1638], ["C", 0.3333, 0.1667, 0.1638], ["C", 0.5, 0.5, 0.1638], ["C", 0.6667, 0.8333, 0.1638], ["C", 0.5, 1.0, 0.1638], ["C", 0.6667, 0.3333, 0.1638], ["C", 0.8333, 0.6667, 0.1638], ["C", 0.8333, 0.1667, 0.1638], ["Si", 1.0, 0.5, 0.2018], ["Si", 0.1667, 0.8333, 0.2018], ["Si", 0.0, 0.0, 0.2018], ["Si", 0.1667, 0.3333, 0.2018], ["Si", 0.3333, 0.6667, 0.2018], ["Si", 0.3333, 0.1667, 0.2018], ["Si", 0.5, 0.5, 0.2018], ["Si", 0.6667, 0.8333, 0.2018], ["Si", 0.5, 1.0, 0.2018], ["Si", 0.6667, 0.3333, 0.2018], ["Si", 0.8333, 0.6667, 0.2018], ["Si", 0.8333, 0.1667, 0.2018], ["C", 0.1667, 0.6667, 0.2144], ["C", 0.3333, 0.0, 0.2144], ["C", 0.1667, 0.1667, 0.2144], ["C", 0.3333, 0.5, 0.2144], ["C", 0.5, 0.8333, 0.2144], ["C", 0.5, 0.3333, 0.2144], ["C", 0.6667, 0.6667, 0.2144], ["C", 0.8333, 0.0, 0.2144], ["C", 0.6667, 0.1667, 0.2144], ["C", 0.8333, 0.5, 0.2144], ["C", 0.0, 0.8333, 0.2144], ["C", 0.0, 0.3333, 0.2144], ["H", 0.1667, 0.6667, 0.2359], ["H", 0.3333, 0.0, 0.2359], ["H", 0.1667, 0.1667, 0.2359], ["H", 0.3333, 0.5, 0.2359], ["H", 0.5, 0.8333, 0.2359], ["H", 0.5, 0.3333, 0.2359], ["H", 0.6667, 0.6667, 0.2359], ["H", 0.8333, 0.0, 0.2359], ["H", 0.6667, 0.1667, 0.2359], ["H", 0.8333, 0.5, 0.2359], ["H", 0.0, 0.8333, 0.2359], ["H", 0.0, 0.3333, 0.2359], ["O", 0.3315, 0.6657, 0.5821], ["Ta", 0.7733, 0.7498, 0.8113], ["O", 0.6632, 0.8466, 0.5835], ["Sr", 0.3414, 0.5028, 0.6131], ["O", 0.5868, 0.1414, 0.7577], ["Sr", 0.293, 0.402, 0.7255], ["O", 0.4825, 0.6383, 0.7219], ["O", 0.3113, 0.0509, 0.7833], ["O", 0.1475, 0.8549, 0.8642], ["O", 0.5085, 0.0556, 0.8516], ["O", 0.7815, 0.9636, 0.6346], ["O", 0.1292, 0.0917, 0.6343], ["Ta", 0.4236, 0.1577, 0.7545], ["O", 0.678, 0.0793, 0.8997], ["O", 0.2998, 0.137, 0.5826], ["O", 0.3043, 0.7648, 0.9097], ["Sr", 0.6545, 0.1355, 0.8067], ["Sr", 0.0053, 0.1858, 0.6102], ["O", 0.6529, 0.6781, 0.7813], ["O", 0.0362, 0.3892, 0.6383], ["O", 0.3183, 0.665, 0.967], ["Ta", 0.1305, 0.5157, 0.7695], ["O", 0.8141, 0.0773, 0.7809], ["O", 0.2851, 0.679, 0.8525], ["O", 0.6631, 0.3796, 0.8008], ["Ta", 0.6007, 0.5064, 0.6669], ["O", 0.8311, 0.9399, 0.8257], ["O", 0.0891, 0.2214, 0.8168], ["Sr", 0.5146, 0.7315, 0.9405], ["O", 0.9088, 0.3653, 0.7806], ["O", 0.0743, 0.5869, 0.8043], ["O", 0.3045, 0.9798, 0.6299], ["O", 0.6786, 0.352, 0.5805], ["Ta", 0.8583, 0.5052, 0.7932], ["Sr", 0.4654, 0.0981, 0.6808], ["Ta", 0.952, 0.0019, 0.7271], ["O", 0.3269, 0.1802, 0.9648], ["O", 0.1611, 0.3274, 0.9681], ["Ta", 0.1541, 0.9742, 0.609], ["O", 0.0638, 0.1155, 0.757], ["Sr", 0.1981, 0.7042, 0.615], ["Ta", 0.1698, 0.1984, 0.9392], ["O", 0.8239, 0.7764, 0.8954], ["O", 0.7083, 0.8632, 0.9674], ["O", 0.6717, 0.4739, 0.6352], ["O", 0.0073, 0.5305, 0.5818], ["Ta", 0.1902, 0.722, 0.8794], ["O", 0.6532, 0.0703, 0.6957], ["Sr", 0.5647, 0.4037, 0.94], ["Ta", 0.6555, 0.1893, 0.874], ["Sr", 0.0081, 0.0021, 0.8824], ["O", 0.732, 0.6888, 0.681], ["O", 0.7575, 0.915, 0.7326], ["Ta", 0.9677, 0.0695, 0.7948], ["O", 0.9968, 0.9783, 0.5824], ["O", 0.2814, 0.4877, 0.7788], ["O", 0.1413, 0.8221, 0.9654], ["Sr", 0.0641, 0.4169, 0.8419], ["O", 0.0725, 0.4136, 0.7371], ["O", 0.8784, 0.5995, 0.7615], ["O", 0.7936, 0.62, 0.9671], ["O", 0.1818, 0.3373, 0.5814], ["Sr", 0.5678, 0.8017, 0.6839], ["O", 0.0162, 0.0381, 0.9675], ["O", 0.0011, 0.7956, 0.6248], ["O", 0.4444, 0.5258, 0.6588], ["O", 0.3148, 0.3581, 0.9212], ["Sr", 0.7604, 0.7026, 0.6023], ["O", 0.5197, 0.511, 0.5835], ["Sr", 0.4585, 0.4374, 0.8005], ["O", 0.6621, 0.2963, 0.9666], ["O", 0.4789, 0.818, 0.6324], ["Sr", 0.5082, 0.7963, 0.7626], ["Sr", 0.2769, 0.8609, 0.819], ["O", 0.9734, 0.4525, 0.9671], ["Sr", 0.8556, 0.1871, 0.666], ["O", 0.8124, 0.1574, 0.5835], ["Sr", 0.7971, 0.5819, 0.8713], ["Sr", 0.3345, 0.9759, 0.9396], ["Sr", 0.1459, 0.4973, 0.9367], ["Sr", 0.9612, 0.9016, 0.6641], ["O", 0.9906, 0.1133, 0.6968], ["O", 0.4948, 0.5315, 0.9671], ["O", 0.2358, 0.7072, 0.758], ["Sr", 0.5566, 0.83, 0.8508], ["O", 0.4984, 0.8729, 0.8074], ["O", 0.1586, 0.0364, 0.9191], ["O", 0.0203, 0.546, 0.8828], ["O", 0.6554, 0.135, 0.6324], ["O", 0.979, 0.851, 0.7173], ["Ta", 0.6259, 0.9649, 0.6128], ["Sr", 0.9286, 0.8221, 0.9424], ["Sr", 0.6935, 0.6249, 0.7335], ["O", 0.3213, 0.0545, 0.7246], ["O", 0.5117, 0.0015, 0.5836], ["Sr", 0.7796, 0.1542, 0.9479], ["O", 0.5271, 0.9929, 0.9657], ["O", 0.0102, 0.1915, 0.9204], ["Sr", 0.8082, 0.2023, 0.7382], ["O", 0.6324, 0.3357, 0.8892], ["O", 0.4556, 0.3483, 0.7541], ["O", 0.6237, 0.6438, 0.8359], ["O", 0.8078, 0.2712, 0.8486], ["Sr", 0.5002, 0.219, 0.6108], ["O", 0.552, 0.3564, 0.691], ["Sr", 0.8477, 0.3936, 0.6144], ["O", 0.9612, 0.885, 0.7889], ["O", 0.8724, 0.6475, 0.8211], ["O", 0.1653, 0.8411, 0.5807], ["Sr", 0.1139, 0.8413, 0.7555]]}, "definitions": "The barrier for holes is the channel's valence edge less the insulator's, and that for electrons is the insulator's conduction edge less the channel's. By our own rule, the glass's valence edge passes over one filled level for every 20 anions, which in oxides usually puts it 0.2 to 0.7 eV under the highest, and with nitrogen can put it further. Its conduction edge passes over up to as many empty levels that are spread over fewer than ten atoms.", "run_times": ["r²SCAN and HSE06 on the channel's crystal (8 atoms): 8 s on 16 vCPUs (Intel Xeon).", "melt, quench and vibrations of the glass with PET-MAD, 6 runs (98 atoms): 1,728 to 2,597 s each on 4 vCPUs (AMD EPYC).", "r²SCAN relaxation of the glass in the DFT code, 6 runs (98 atoms): 330 to 1,029 s each on 16 vCPUs (AMD EPYC, Intel Xeon).", "levels of the glass in the DFT code, once with HSE06 and twice with dielectric-dependent PBE0, 6 runs (98 atoms): 235 to 674 s each on 16 vCPUs (AMD EPYC, Intel Xeon).", "melt and quench of the insulator on the channel with PET-MAD, 10 runs (278 atoms): 995 to 1,863 s each on 16 vCPUs (AMD EPYC).", "r²SCAN relaxation of the stack in the DFT code, 10 runs (374 atoms): 281 to 1,014 s each on 16 vCPUs (AMD EPYC, Intel Xeon)."]}